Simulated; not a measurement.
{"formula": "K2PaUS6", "space_group": "P4/mmm", "property": "refractive index and optical absorption", "method": {"name": "r²SCAN+rVV10 by independent particles, moved to HSE06's gap, without excitons, local fields, phonons or spin–orbit coupling", "program": "dft", "known_error": "We have no test on magnets, and in our tests on 54 other crystals with direct gaps over 1.2 eV, it missed the refractive index measured below the gap by 3% on average."}, "notes": ["Spin–orbit coupling, which is left out, splits a partly filled f shell, and may change the gap and this spectrum markedly.", "The onsets share the error of HSE06's gap. We have no test on such magnets, and in our tests on four magnetic dioxides of actinides HSE06 missed the measured gap by 0.3 eV on average.", "The remaining notes are on the crystal's structure and ground state.", "Few compounds of Pa have been made, so a missing competing phase is likelier than usual.", "A partly filled 5f shell has several states in r²SCAN, and a calculation can end in one that is up to 0.1 eV per atom above the lowest, with another gap and another ranking of the magnetic orders.", "The ground state's moments on uranium are the spins alone, without the orbital moments that spin–orbit coupling brings. The real moments on uranium, and their order, may be quite different, or they may vanish.", "r²SCAN puts the filled 5f levels of uranium too high and the empty ones too low, so the real gap may be much wider than r²SCAN's.", "With spin–orbit coupling a gap in r²SCAN+rVV10 is usually too narrow, so it needn't be nearer the real one than the gap without.", "r²SCAN+rVV10 can choose the wrong magnetic order, or give one to a crystal that really has none."], "caution": "The crystal's structure or ground state is in some doubt; see the notes after the results.", "values": {"refractive_index_at_long_wavelengths": 2.69, "electronic_permittivity": 7.24, "refractive_index_at_589_nm": 3.22, "refractive_index_at_589_nm_by_polarisation": {"across c": 3.25, "along c": 3.17}, "birefringence_at_long_wavelengths": 0.001, "birefringence_at_589_nm": 0.08, "abbe_number": null, "onset_of_direct_absorption_at_1_per_μm_eV": 1.71, "onset_above_band_gap_eV": 0.01, "onset_of_direct_absorption_at_10_per_μm_eV": 1.87, "direct_absorption_at_589_nm_per_μm": 20, "efficiency_of_an_ideal_solar_cell_0.5_μm_thick_by_direct_absorption_percent": 28.6}, "structure": {"cell": {"a": 7.35, "c": 5.196}, "sites": [["K", "2e", 0, 0.5, 0.5], ["Pa", "1a", 0, 0, 0], ["U", "1c", 0.5, 0.5, 0], ["S", "1b", 0, 0, 0.5], ["S", "1d", 0.5, 0.5, 0.5], ["S", "4j", 0.251, 0.251, 0]], "relaxed_in": "r²SCAN+rVV10", "starting_structure": "a calculated one from the Alexandria database"}, "ground_state": {"method": "r²SCAN+rVV10", "program": "dft", "energy_above_hull_meV_per_atom": 22, "magnetic_order": "antiferromagnetic", "kind_of_order_is_decided_in_this_method": false}, "notes_on_the_results": {"notes": ["Every transition is moved up by 0.63 eV, which makes the least direct gap 1.70 eV, as in HSE06. That is also its band gap.", "The transition across r²SCAN+rVV10's least direct gap is weak: its Kane energy 2|p|²/m is 0.76 eV, as a mean over polarisations (0.72 across c and 0.83 along c). Several states lie at each end, and the Kane energy is summed over those at one end. The first transition at that point whose mean Kane energy is 1 eV or more lies 0.37 eV higher.", "The polarisations' onsets lie close together: their spread, from where one reaches 1 per μm to where all do, is 0.02 eV.", "Up to 9 eV, the mean ε₂, smoothed by 0.1 eV, has peaks of 6.8 at 2.3 eV, 8.4 at 4.5 eV and 5.0 at 8.3 eV.", "Light of 589 nm lies above the direct gap, so the index there is the real part of a complex one, which we haven't tested and which can change fast with the wavelength. The mean index doesn't rise from 656 nm to 486, where it is 3.69 and 2.56, so it has no Abbe number.", "Sunlight (AM1.5G) offers 22.4 mA/cm² above the band gap of 1.70 eV, of which a film 500 nm thick on a mirror, with no reflection at its front, absorbs 22.1. With only the radiative loss of a perfect absorber with that gap, a film's efficiency would be 28.6%.", "In a magnet one shift for all transitions is crude, and those within an ion's own shell, which colour many such crystals, are missing. With Pa and uranium, spin–orbit coupling could lower the edge by anything from almost nothing to about 1.2 eV, and no value from this spectrum is corrected for that. If p, d or f levels of Pa and uranium form a band edge, spin–orbit coupling mixes them, which can brighten a weak or forbidden transition, though not one that parity forbids. r²SCAN+rVV10 misplaces the f levels of Pa and uranium, so the transitions from or to them are unreliable.", "The remaining notes are on the crystal's structure and ground state.", "The magnetic order is undecided, since the states that were compared may fill their orbitals differently.", "An earlier run with moments ended about 30 meV per atom below the ground state that is given, in a state of the electrons that the final runs didn't find again. So the crystal's energy is probably too high by about that, and the differences between its magnetic orders are in doubt."]}, "run_times": {"this_property": ["HSE06 single point with band energies (20 atoms, 18 k-points, bands at 7 k-points, spin-polarised): 9.3 min on 16 vCPUs (Intel Xeon).", "HSE06 single point with band energies (20 atoms, 18 k-points, bands at 7 k-points, spin-polarised): 13 min on 32 vCPUs (Intel Xeon).", "PBEsol+U single point, 2 runs (20 atoms, 4 k-points, spin-polarised): 2.0 to 2.4 min each on 4 vCPUs (Intel Xeon).", "PBEsol+U search for the lowest filling of the orbitals (20 atoms, 4 k-points, spin-polarised, light settings): 69 s on 4 vCPUs (Intel Xeon).", "r²SCAN+rVV10 single point with independent-particle optics, 2 runs (20 atoms, 64 k-points, spin-polarised): 60 s (1 k-point for the optics, 79 empty bands) and 13 min (148 empty bands, k·p interpolation between the k-points) on 16 vCPUs (Intel Xeon).", "Together these used 14 vCPU-hours."]}}